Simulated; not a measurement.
{"formula": "Ti5Ir4In", "space_group": "P4/mmm", "property": "Mössbauer parameters", "of": {"nucleus": "193Ir"}, "method": {"name": "r²SCAN", "program": "dft", "known_error": "These runs use the DFT code's usual PAW data, as the ground state did."}, "notes": ["The hyperfine field rests on the calculated magnetic order, leaves out its orbital and dipolar parts, which can be as large, and isn't given as a value. It has hardly been tested at this nucleus, and may be several times off.", "Spin–orbit coupling is left out, which can move the gradients at and beside Ir and In. In our tests it moved some heavy elements' by next to nothing, and Bi's in Bi₂Se₃ by over half.", "The gradients are those of the magnetic state, whose order, uneven filling of the orbitals or slight distortion can give a site a gradient or an asymmetry that the structure's symmetry forbids.", "A range runs over a site's atoms, which the magnetic state makes differ.", "The remaining notes are on the crystal's structure and ground state.", "r²SCAN can give a metal moments that are too large, or that the real one lacks, and can choose the wrong order."], "caution": "Some of these results are doubtful; see the notes after them.", "structure": {"cell": {"a": 2.934, "c": 18.354}, "sites": [["Ti", "1a", 0, 0, 0], ["Ti", "2g", 0, 0, 0.1892], ["Ti", "2g", 0, 0, 0.3764], ["Ir", "2h", 0.5, 0.5, 0.1002], ["Ir", "2h", 0.5, 0.5, 0.2797], ["In", "1d", 0.5, 0.5, 0.5]], "relaxed_in": "r²SCAN", "starting_structure": "a calculated one from the Alexandria database"}, "values": {"sites": {"Ir1": {"isomer_shift_mm_per_s": 1.29, "quadrupole_splitting_mm_per_s": {"from": 0.68, "to": 0.71}, "Vzz_1e21_V_per_m2": {"from": 4.41, "to": 4.59}, "asymmetry": 0, "Vzz_axis": "along c", "contact_hyperfine_field_T": null}, "Ir2": {"isomer_shift_mm_per_s": 1.33, "quadrupole_splitting_mm_per_s": -0.09, "Vzz_1e21_V_per_m2": {"from": -0.61, "to": -0.53}, "asymmetry": 0, "Vzz_axis": "along c", "contact_hyperfine_field_T": null}}, "mean_isomer_shift_mm_per_s": 1.31}, "ground_state": {"method": "r²SCAN", "program": "dft", "energy_above_hull_meV_per_atom": 22, "magnetic_order": "ferrimagnetic", "kind_of_order_is_decided_in_this_method": false}, "notes_on_the_results": {"notes": ["The parameters are for atoms at rest. Velocities are for the γ ray of 73 keV. The splitting has the sign of eQVzz, for the ground level's tabulated quadrupole moment Q of +751 mb (Stone, IAEA, INDC(NDS)-0833, 2021). A site's number counts its element's sites in the structure's order.", "At Ir1 the calculation gives a contact hyperfine field of −12.5 to −3.7 T, counted as positive along the crystal's net spin moment.", "At Ir2, a coarser mesh of k-points changes the quadrupole splitting by 0.02 mm/s.", "At Ir2 the calculation gives a contact hyperfine field of −14.6 to +15.8 T, counted as positive along the crystal's net spin moment.", "By Löwdin's projections in the DFT code, Ir1's d orbitals hold 8.00 electrons, and dxy + dx²−y² − (dxz + dyz)/2 − dz² is −0.11, with z along the axis of Vzz; Ir2's d orbitals hold 7.97 electrons, and dxy + dx²−y² − (dxz + dyz)/2 − dz² is −0.05, with z along the axis of Vzz. These counts move charge from anions to cations, so they compare only between sites with like neighbours, and to about 0.03 electron. A positive imbalance makes Vzz more positive, but uneven p orbitals, which aren't counted, often outweigh it.", "The isomer shift is against Ir metal, from the density at the nucleus by a straight line that is fitted to the measured shifts of 7 sites. So few sites make the known error itself unsure, and five of them are complex ions, which we calculated in salts of our own choice."]}, "run_times": {"this_property": ["r²SCAN single point with electric field gradients (10 atoms, 2,352 k-points, spin-polarised): 4.0 min on 16 vCPUs (Intel Xeon).", "r²SCAN single point with electric field gradients on a coarser k-mesh as a check (10 atoms, 1,350 k-points, spin-polarised): 9.4 min on 4 vCPUs (Intel Xeon).", "r²SCAN single point (10 atoms, 576 k-points, spin-polarised): 67 s on 16 vCPUs (AMD EPYC).", "Together these used 2.0 vCPU-hours."]}}